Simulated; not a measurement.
{"formula": "Rb2V4O9", "space_group": "P4_2/m", "property": "band gap", "method": {"name": "HSE06, without phonons or spin–orbit coupling", "program": "dft", "known_error": "In our tests on seven magnetic oxides of Ti or V, HSE06's gap was 0.9 to 2.2 eV wider than the measured one."}, "notes": ["Whether the gap is direct is judged in the zone of the magnetic cell, which is twice as large as the crystal's primitive cell and folds its bands.", "Excitations within a partly filled d shell can absorb light far below this gap.", "The remaining notes are on the crystal's structure and ground state.", "r²SCAN+U can choose the wrong magnetic order, or give one to a crystal that really has none.", "A U can give moments to a compound with one d electron that really has none, as it does the metal SrVO₃, and VO₂, whose ions really pair."], "caution": "The crystal's structure or ground state is in some doubt; see the notes after the results.", "values": {"band_gap_eV": 3.8, "gap_type": "direct", "least_direct_gap_eV": 3.8, "sizes_of_the_largest_moments_within_atomic_spheres_μB": {"V": 0.69}}, "structure": {"cell": {"a": 5.657, "c": 14.894}, "sites": [["Rb", "4j", 0.2465, 0.2692, 0], ["V", "8k", 0.1457, 0.2881, 0.3008], ["O", "2e", 0, 0, 0.25], ["O", "8k", 0.1878, 0.6231, 0.2869], ["O", "8k", 0.2275, 0.7749, 0.0967]], "relaxed_in": "r²SCAN+U (U = 1 eV on V)", "starting_structure": "a calculated one from the Materials Project"}, "ground_state": {"method": "r²SCAN+U", "program": "dft", "energy_above_hull_meV_per_atom": 0, "band_gap_eV": 2.22, "magnetic_order": "antiferromagnetic", "kind_of_order_is_decided_in_this_method": false}, "notes_on_the_results": {"notes": ["The remaining notes are on the crystal's structure and ground state.", "The magnetic order is undecided, since the lowest states are too close to rank with confidence."]}, "run_times": {"this_property": ["HSE06 single point with band energies (60 atoms, 4 k-points, bands at 4 k-points, spin-polarised): 1.7 min on 32 vCPUs (AMD EPYC)."]}}